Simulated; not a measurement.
{"material": "amorphous Mg₀.₅Si₀.₅O₁.₂₉N₀.₁₄ on 4H-SiC", "family": "amorphous insulators on GaN and silicon carbide", "design": {"channel": "4H-SiC", "host": "Si", "guest": "Mg", "share": 0.5, "nitrogen": 0.1}, "what": "one cell of amorphous Mg₀.₅Si₀.₅O₁.₂₉N₀.₁₄", "formula": "Mg26N8O66Si26", "method": "Quenched from the melt with the learned potential PET-MAD, which also gave the vibrations, and relaxed with its cell in r²SCAN (our DFT code). The gap with vibrations is from one snapshot, so its difference from the gap at rest is noisy. A gap is at Γ. It passes over one filled level for every 20 anions, and up to as many empty ones that are spread over fewer than ten atoms. The optical permittivity is from r²SCAN in VASP.", "check_against_measurements": {"summary": "Barriers for holes were compared with 18 photoemission values from three groups, mostly of simple oxides on GaN. A change of insulator within one group's values was 0.63 eV off, against 1.03 eV for predicting no change, but among the metal oxides alone it was hardly better than predicting no change. Barriers for electrons failed the same check (1.6 eV off, no better than no change), and oxynitrides, the interface's own dipole and the other properties are unchecked.", "properties": {"barrier for holes": {"bar": "missed, with an error in a change of 0.63 eV, where 0.5 was allowed and predicting no change gives 1.03", "least_change_taken_as_resolved": "0.65 eV"}}, "failed": {"barrier for electrons": "an error in a change of 1.63 eV, against a bar of 0.50 and 1.60 for predicting no change"}}, "known_limit": "Against 12 measured cases on GaN and SiC, ten of this method's conduction edges were within about 0.8 eV, as often high as low. MgO's was about 3 eV too low, and that of an oxide of Al and Ti 1.5 eV too high. So a change in the barrier for electrons between insulators was no better than predicting none.", "caveats": ["By our own rule, a cell is partly crystallised if its cations' strongest Bragg peak is over half a perfect crystal's. Glassy ones have 0.15 to 0.4 of it, and some lie between.", "The hybrid's gaps of these glasses can miss those of real films by about 2 eV either way. Silica's is 9.9 eV against a measured 8.9 (Afanas'ev and Stesmans, 2000), and MgO's barriers on GaN are 2.3 eV for holes and 0.1 for electrons, against a measured 1.2 and 2.8 (Supardan and colleagues, 2019)."], "quench_ps": 13.8, "partly_crystallised": false, "density_g_cm3": 2.511, "optical_permittivity_zz": 2.493, "gap_ev": {"r2scan": 4.095, "hse06": 5.031, "dielectric_dependent_pbe0": 7.089, "dielectric_dependent_pbe0_with_vibrations": 6.863}, "cations": {"Mg": {"anions_around": 4.423, "median_bond_angstrom": 2.018}, "Si": {"anions_around": 4.0, "median_bond_angstrom": 1.644}}, "largest_force_left_ev_angstrom": 0.037, "structure_from_learned_potential": {"lattice_angstrom": [[11.822, 0.0, 0.0], [0.0, 11.822, 0.0], [0.0, 0.0, 11.822]], "sites_fractional": [["Mg", 0.3584, 0.3385, 0.7693], ["Si", 0.4062, 0.202, 0.3491], ["Si", 0.6084, 0.743, 0.4085], ["O", 0.8606, 0.6626, 0.468], ["O", 0.765, 0.3763, 0.9554], ["O", 0.8464, 0.7832, 0.6745], ["Mg", 0.5882, 0.9667, 0.9102], ["O", 0.0639, 0.5581, 0.5814], ["N", 0.0864, 0.8789, 0.0605], ["O", 0.2902, 0.2718, 0.3103], ["Si", 0.4561, 0.317, 0.1426], ["Si", 0.1789, 0.1129, 0.8188], ["O", 0.9111, 0.2343, 0.3314], ["N", 0.4151, 0.9264, 0.5954], ["Si", 0.9401, 0.7404, 0.3815], ["Si", 0.5092, 0.5623, 0.8399], ["Mg", 0.1951, 0.8147, 0.3752], ["O", 0.2161, 0.9436, 0.4884], ["Si", 0.3553, 0.9512, 0.7212], ["O", 0.4678, 0.6328, 0.1938], ["Si", 0.3947, 0.3814, 0.5253], ["Si", 0.3922, 0.9696, 0.2602], ["O", 0.2989, 0.6273, 0.0123], ["Mg", 0.0523, 0.5148, 0.2428], ["O", 0.9826, 0.0792, 0.1194], ["O", 0.5504, 0.6748, 0.7725], ["O", 0.4904, 0.693, 0.4568], ["O", 0.6655, 0.3228, 0.5766], ["Si", 0.5594, 0.6229, 0.094], ["O", 0.823, 0.4203, 0.733], ["O", 0.8621, 0.4184, 0.4779], ["Mg", 0.7387, 0.9246, 0.4023], ["O", 0.8517, 0.7922, 0.0546], ["Si", 0.0263, 0.9982, 0.0142], ["O", 0.0535, 0.3321, 0.0612], ["Si", 0.3011, 0.4118, 0.2994], ["O", 0.2209, 0.6718, 0.4606], ["N", 0.2893, 0.193, 0.8637], ["O", 0.1163, 0.0704, 0.9353], ["O", 0.2883, 0.9652, 0.1688], ["O", 0.2959, 0.3442, 0.6163], ["Mg", 0.7646, 0.6555, 0.0386], ["Si", 0.7847, 0.178, 0.304], ["O", 0.5177, 0.5686, 0.9761], ["O", 0.0316, 0.5619, 0.0771], ["Si", 0.8287, 0.4605, 0.8656], ["Mg", 0.7755, 0.5213, 0.37], ["Mg", 0.5385, 0.5346, 0.3125], ["O", 0.8866, 0.4375, 0.2616], ["Mg", 0.5939, 0.1116, 0.1227], ["Mg", 0.8088, 0.2767, 0.6419], ["Si", 0.9353, 0.3664, 0.3743], ["O", 0.3485, 0.3014, 0.0682], ["O", 0.4415, 0.0211, 0.8056], ["O", 0.3754, 0.5034, 0.8329], ["O", 0.6711, 0.5452, 0.1313], ["O", 0.2198, 0.4905, 0.2242], ["O", 0.04, 0.7729, 0.4746], ["Mg", 0.2096, 0.2782, 0.0007], ["O", 0.7623, 0.2259, 0.1756], ["O", 0.3683, 0.8666, 0.3566], ["Mg", 0.3015, 0.6319, 0.169], ["Mg", 0.7235, 0.7162, 0.7922], ["O", 0.7037, 0.9731, 0.0607], ["O", 0.4851, 0.2085, 0.2298], ["O", 0.6183, 0.742, 0.063], ["Mg", 0.8479, 0.9481, 0.7507], ["Mg", 0.365, 0.605, 0.5052], ["O", 0.6407, 0.4138, 0.3668], ["Mg", 0.6061, 0.3355, 0.9079], ["Mg", 0.9512, 0.9795, 0.2601], ["N", 0.3148, 0.4584, 0.4321], ["O", 0.9648, 0.4557, 0.8917], ["O", 0.3562, 0.6735, 0.6513], ["O", 0.1815, 0.4474, 0.9346], ["Si", 0.2625, 0.7253, 0.7313], ["O", 0.0668, 0.3983, 0.382], ["Si", 0.7962, 0.8994, 0.9808], ["O", 0.0807, 0.179, 0.751], ["Mg", 0.9396, 0.2358, 0.1366], ["Mg", 0.5014, 0.7638, 0.6204], ["N", 0.4718, 0.2764, 0.4557], ["Si", 0.0521, 0.4549, 0.9949], ["Si", 0.7794, 0.7211, 0.5738], ["O", 0.3203, 0.8352, 0.7906], ["O", 0.207, 0.7575, 0.2108], ["Mg", 0.0094, 0.7303, 0.1072], ["O", 0.741, 0.5992, 0.6274], ["Mg", 0.1602, 0.4198, 0.5188], ["Mg", 0.7206, 0.3867, 0.1224], ["O", 0.1499, 0.7643, 0.6547], ["Mg", 0.6344, 0.4705, 0.646], ["N", 0.7244, 0.877, 0.859], ["Mg", 0.1178, 0.928, 0.6122], ["O", 0.9843, 0.6684, 0.2755], ["O", 0.2025, 0.6364, 0.8151], ["O", 0.6854, 0.2004, 0.395], ["O", 0.5721, 0.3267, 0.0727], ["Si", 0.3507, 0.9565, 0.4706], ["O", 0.5045, 0.9811, 0.1855], ["O", 0.1019, 0.926, 0.2849], ["Si", 0.9682, 0.1373, 0.6761], ["O", 0.2276, 0.0151, 0.7278], ["O", 0.8766, 0.8528, 0.3469], ["O", 0.9114, 0.972, 0.9373], ["O", 0.6668, 0.6363, 0.3474], ["Si", 0.6159, 0.3075, 0.4508], ["O", 0.8426, 0.1352, 0.7361], ["O", 0.431, 0.4194, 0.236], ["O", 0.6173, 0.8489, 0.3227], ["Mg", 0.6194, 0.8675, 0.1644], ["O", 0.7878, 0.5916, 0.888], ["O", 0.9569, 0.2298, 0.5776], ["Mg", 0.897, 0.5149, 0.6093], ["O", 0.4942, 0.2519, 0.8179], ["Si", 0.1728, 0.8866, 0.1727], ["O", 0.5121, 0.1044, 0.9783], ["N", 0.3868, 0.0646, 0.3742], ["Si", 0.1167, 0.6792, 0.5459], ["O", 0.481, 0.4731, 0.5783], ["Si", 0.2662, 0.5572, 0.9073], ["Si", 0.429, 0.1464, 0.8763], ["O", 0.984, 0.0007, 0.6554], ["O", 0.5874, 0.4585, 0.8014], ["N", 0.6742, 0.8027, 0.5252], ["O", 0.8022, 0.0448, 0.3063]]}, "structure_after_r2scan": {"lattice_angstrom": [[11.872, 0.056, 0.383], [0.056, 11.763, 0.119], [0.383, 0.119, 11.994]], "sites_fractional": [["Mg", 0.379, 0.3538, 0.7438], ["Si", 0.4128, 0.2011, 0.3515], ["Si", 0.6088, 0.7433, 0.4002], ["O", 0.8553, 0.661, 0.4658], ["O", 0.7626, 0.3716, 0.9403], ["O", 0.8271, 0.7826, 0.6632], ["Mg", 0.5899, 0.9578, 0.9075], ["O", 0.0406, 0.5739, 0.6012], ["N", 0.0774, 0.8777, 0.081], ["O", 0.3007, 0.2824, 0.3268], ["Si", 0.4578, 0.3062, 0.134], ["Si", 0.1804, 0.1139, 0.8219], ["O", 0.9141, 0.2366, 0.3393], ["N", 0.414, 0.9273, 0.5842], ["Si", 0.9414, 0.7461, 0.3868], ["Si", 0.5103, 0.5649, 0.8475], ["Mg", 0.1898, 0.8174, 0.381], ["O", 0.214, 0.9441, 0.4908], ["Si", 0.3544, 0.958, 0.7099], ["O", 0.4697, 0.6316, 0.198], ["Si", 0.3923, 0.3761, 0.5181], ["Si", 0.3818, 0.9693, 0.2566], ["O", 0.296, 0.6343, 0.0137], ["Mg", 0.0639, 0.5227, 0.2534], ["O", 0.9918, 0.0849, 0.1195], ["O", 0.5471, 0.6827, 0.7821], ["O", 0.492, 0.6888, 0.454], ["O", 0.6654, 0.3117, 0.584], ["Si", 0.5603, 0.6144, 0.0943], ["O", 0.8408, 0.4232, 0.7314], ["O", 0.8622, 0.4065, 0.492], ["Mg", 0.7323, 0.9296, 0.3912], ["O", 0.8456, 0.7906, 0.0558], ["Si", 0.0283, 0.9955, 0.0197], ["O", 0.061, 0.3363, 0.0633], ["Si", 0.3212, 0.4201, 0.2996], ["O", 0.2069, 0.6714, 0.4655], ["N", 0.2879, 0.1952, 0.8598], ["O", 0.1259, 0.0462, 0.9308], ["O", 0.2796, 0.9725, 0.1718], ["O", 0.2803, 0.33, 0.5929], ["Mg", 0.7656, 0.6525, 0.031], ["Si", 0.791, 0.187, 0.3018], ["O", 0.5154, 0.5598, 0.9823], ["O", 0.0317, 0.5643, 0.0848], ["Si", 0.8359, 0.4612, 0.8608], ["Mg", 0.775, 0.5217, 0.3762], ["Mg", 0.5293, 0.5369, 0.3293], ["O", 0.9063, 0.4519, 0.2837], ["Mg", 0.5744, 0.1003, 0.1053], ["Mg", 0.8227, 0.2903, 0.6282], ["Si", 0.9429, 0.3663, 0.3842], ["O", 0.3491, 0.2878, 0.0711], ["O", 0.4394, 0.025, 0.7876], ["O", 0.3781, 0.5118, 0.8367], ["O", 0.672, 0.5352, 0.1222], ["O", 0.2313, 0.4964, 0.2366], ["O", 0.0294, 0.7794, 0.4829], ["Mg", 0.2192, 0.291, 0.9948], ["O", 0.7837, 0.2493, 0.1798], ["O", 0.3634, 0.8649, 0.3547], ["Mg", 0.3068, 0.6384, 0.1682], ["Mg", 0.7188, 0.717, 0.7935], ["O", 0.6955, 0.9725, 0.0562], ["O", 0.4872, 0.2026, 0.2269], ["O", 0.6168, 0.7351, 0.0558], ["Mg", 0.8442, 0.9387, 0.7366], ["Mg", 0.3514, 0.6181, 0.4982], ["O", 0.6368, 0.4241, 0.3947], ["Mg", 0.6109, 0.3274, 0.892], ["Mg", 0.9534, 0.9801, 0.256], ["N", 0.3694, 0.4744, 0.4158], ["O", 0.9646, 0.4599, 0.9042], ["O", 0.3541, 0.6759, 0.6464], ["O", 0.1831, 0.4568, 0.937], ["Si", 0.2583, 0.7305, 0.7273], ["O", 0.0745, 0.3846, 0.3977], ["Si", 0.7981, 0.9012, 0.9814], ["O", 0.0741, 0.1809, 0.7721], ["Mg", 0.9525, 0.2403, 0.1414], ["Mg", 0.4987, 0.7648, 0.6112], ["N", 0.4759, 0.2662, 0.458], ["Si", 0.0524, 0.4606, 0.0], ["Si", 0.7649, 0.7191, 0.5669], ["O", 0.3128, 0.8422, 0.78], ["O", 0.2152, 0.7625, 0.2196], ["Mg", 0.9981, 0.73, 0.1146], ["O", 0.7249, 0.5956, 0.6202], ["Mg", 0.1289, 0.3212, 0.5366], ["Mg", 0.712, 0.3756, 0.0991], ["O", 0.1456, 0.7686, 0.6574], ["Mg", 0.6212, 0.4637, 0.6416], ["N", 0.7355, 0.8769, 0.8609], ["Mg", 0.1223, 0.9341, 0.6218], ["O", 0.9953, 0.6776, 0.2824], ["O", 0.2024, 0.6457, 0.821], ["O", 0.6883, 0.2051, 0.3931], ["O", 0.575, 0.2983, 0.0571], ["Si", 0.3483, 0.9554, 0.4659], ["O", 0.4938, 0.9706, 0.1757], ["O", 0.0986, 0.9281, 0.2958], ["Si", 0.9739, 0.1421, 0.6905], ["O", 0.2296, 0.028, 0.7183], ["O", 0.8748, 0.8565, 0.3498], ["O", 0.914, 0.976, 0.9508], ["O", 0.6699, 0.6382, 0.3361], ["Si", 0.6166, 0.3035, 0.4615], ["O", 0.841, 0.1517, 0.727], ["O", 0.4428, 0.4156, 0.2156], ["O", 0.6164, 0.8526, 0.3162], ["Mg", 0.6126, 0.8584, 0.1592], ["O", 0.7899, 0.5923, 0.8806], ["O", 0.9951, 0.2319, 0.586], ["Mg", 0.8885, 0.525, 0.6062], ["O", 0.4957, 0.2521, 0.8105], ["Si", 0.1689, 0.8871, 0.1818], ["O", 0.5018, 0.0915, 0.9632], ["N", 0.3822, 0.0637, 0.3685], ["Si", 0.1023, 0.6843, 0.5554], ["O", 0.4622, 0.4362, 0.6126], ["Si", 0.267, 0.5674, 0.91], ["Si", 0.4259, 0.1446, 0.8644], ["O", 0.9872, 0.0047, 0.6707], ["O", 0.5894, 0.4628, 0.8007], ["N", 0.6658, 0.8022, 0.5152], ["O", 0.8042, 0.0522, 0.2966]]}, "run_times": ["r²SCAN and HSE06 on the channel's crystal in our DFT code (8 atoms): 8 s on 16 vCPUs (Intel Xeon).", "melt, quench and vibrations of the glass with PET-MAD, 6 runs (126 atoms): 2,773 to 2,915 s each on 4 vCPUs (AMD EPYC).", "r²SCAN relaxation of the glass in our DFT code, 6 runs (126 atoms): 111 to 414 s each on 16 vCPUs (AMD EPYC).", "levels of the glass in our DFT code, once with HSE06 and twice with dielectric-dependent PBE0, 6 runs (126 atoms): 285 to 457 s each on 16 vCPUs (AMD EPYC).", "melt and quench of the insulator on the channel with PET-MAD, 10 runs (296 atoms): 785 to 2,644 s each on 16 vCPUs (AMD EPYC, Intel Xeon).", "r²SCAN relaxation of the stack in our DFT code, 10 runs (392 atoms): 193 to 670 s each on 16 vCPUs (AMD EPYC, Intel Xeon)."]}